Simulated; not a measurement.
{"formula": "BaY6Si3B6O24F2", "space_group": "P3m1", "property": "Pockels effect", "method": {"name": "r²SCAN perturbation theory for χ⁽²⁾, the Raman tensors, the Born charges and the vibrations at Γ, in a clamped cell at 0 K and at low optical frequency", "program": "The DFT code, with our own scripts for combining those by Veithen, Gonze and Ghosez's formula", "known_error": "In our tests on ten bulk crystals with gaps over 1.5 eV in r²SCAN, a main entry was typically 16% from the measured one and 0.6 to 1.3 times it, but three or four times off against films of AlN and GaN, and other entries were rougher."}, "notes": ["r is in Voigt's notation, with x along a and z along c. Symmetry gives the entries that aren't listed, and all change sign in the inverted crystal.", "Each largest value is over all polarisations of the light and directions of the field. The field's sense, which isn't given, is the one that makes r positive, and its parts' signs follow that.", "A field E changes the refractive index n by −n³rE/2.", "The remaining notes are on the crystal's structure and ground state.", "The gap in r²SCAN is typically 20 to 30% too narrow, by our tests."], "structure": {"cell": {"a": 10.644, "c": 4.687}, "sites": [["Ba", "1a", 0, 0, -0.0074], ["Y", "3d", 0.2151, 0.7849, 0.0511], ["Y", "3d", 0.7842, 0.2158, 0.0038], ["Si", "3d", 0.4927, 0.5073, 0.6022], ["B", "6e", 0.2505, 0.0002, 0.5223], ["O", "3d", 0.1105, 0.8895, 0.4007], ["O", "3d", 0.4262, 0.5738, 0.8221], ["O", "3d", 0.5694, 0.4306, 0.7713], ["O", "3d", 0.856, 0.144, 0.4076], ["O", "6e", 0.002, 0.263, 0.8243], ["O", "6e", 0.0261, 0.3922, 0.3806], ["F", "1b", "1/3", "2/3", 0.2585], ["F", "1c", "2/3", "1/3", 0.2064]], "relaxed_in": "r²SCAN", "starting_structure": "a calculated one from the Materials Project"}, "values": {"largest_r_pm_per_V": 3.88, "largest_n3r_pm_per_V": 21.2, "largest_n3r_over_the_permittivity_along_the_field_pm_per_V": 2.17, "of_the_largest_r": {"light_polarised": "along c", "field": "along c", "electrons_part_pm_per_V": 1.48, "ions_part_pm_per_V": 2.39, "clamped_permittivity_along_the_field": 9.78, "vibrations_that_give_most": [{"frequency_cm-1": 301, "part_pm_per_V": 0.76, "kinetic_energy": "48% on O, 25% on F and 20% on Y"}, {"frequency_cm-1": 114, "part_pm_per_V": 0.53, "kinetic_energy": "50% on Y and 35% on O"}, {"frequency_cm-1": 268, "part_pm_per_V": 0.32, "kinetic_energy": "43% on F, 27% on O and 24% on Y"}]}, "r_pm_per_V": {"r33": -3.88, "r51": 1.44, "r13": 1.13, "r22": -0.11}, "electrons_parts_pm_per_V": {"r33": -1.48, "r51": 0.74, "r13": 0.71, "r22": -0.15}, "ions_parts_pm_per_V": {"r33": -2.39, "r51": 0.7, "r13": 0.42, "r22": 0.04}, "refractive_indices_for_light_polarised": {"across c": 1.799, "along c": 1.762}}, "ground_state": {"method": "r²SCAN", "program": "dft", "energy_above_hull_meV_per_atom": 0, "magnetic_order": "none"}, "notes_on_the_results": {"notes": ["The electrons' response keeps r²SCAN's own gap, which is about 5.9 eV on its k-mesh, though a mesh can miss the band edges. The cell is clamped, as above its acoustic resonances, so the part that a piezoelectric strain adds is left out.", "The product n³r is largest for about the same light and field as r.", "The ratio of n³r to the clamped permittivity along the field is largest for about the same light and field as r."]}, "run_times": {"this_property": ["r²SCAN DFPT Raman tensors and χ⁽²⁾ with their ground state (42 atoms, 16 k-points, further k-points of its own for the field's response): 1.8 min on 16 vCPUs (AMD EPYC).", "r²SCAN DFPT Γ-point phonons, permittivity and Born charges with their ground state (42 atoms, 36 k-points, further k-points of its own for the field's response): 2.6 min on 16 vCPUs (AMD EPYC).", "Together these used 70 vCPU-minutes."]}}